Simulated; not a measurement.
{"formula": "Ca2NH", "space_group": "Fd-3m", "property": "Bader charges", "method": {"name": "r²SCAN, with Bader's analysis of the density", "program": "our DFT code", "known_error": "In our tests on over 100 crystals, our DFT code's and VASP's mean charges of an element differed by 0.01 e in the median, and by about 0.3 e at most, in perchlorates, where our DFT code's match a calculation with all the electrons."}, "notes": ["A Bader charge is not an oxidation state: in a salt it's usually smaller, and in an alloy it also counts how the atoms share the space.", "Our own script averages the atoms' charges, and gives any maximum of the density on a bond between two like atoms of a non-metal or metalloid to those atoms.", "The remaining notes are on the crystal's structure and ground state.", "The gap in r²SCAN is typically 20 to 30% too narrow, by our tests."], "values": {"mean_charges_e": {"Ca": 1.41, "N": -2.01, "H": -0.81}, "mean_basin_volumes_Å3": {"Ca": 13.9, "N": 20.2, "H": 15.8}}, "structure": {"origin_choice": 2, "cell": {"a": 10.061}, "sites": [["Ca", "32e", 0.238, 0.238, 0.238], ["N", "16c", 0, 0, 0], ["H", "16d", 0.5, 0.5, 0.5]], "relaxed_in": "r²SCAN", "starting_structure": "a measured one, of the deuterated compound, from the Crystallography Open Database"}, "ground_state": {"method": "r²SCAN", "program": "our DFT code", "energy_above_hull_meV_per_atom": 0, "magnetic_order": "none"}, "run_times": {"this_property": ["Our DFT code, r²SCAN single point with Bader charges (16 atoms, 6×6×6 k-mesh): 11 s on 4 vCPUs (AMD EPYC)."]}}